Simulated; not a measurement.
{"formula": "ZnTe", "space_group": "F-43m", "property": "relaxed structure and ground state", "method": {"name": "LAK", "program": "VASP 6.6.1", "in_general": "The crystal is relaxed with density functional theory in VASP, a plane-wave PAW code, using LAK, a meta-GGA functional, with spin. DFT starts from a learned potential's guess (PET-MAD or PET-OMat) where that lies near the starting structure, and from the starting structure too where the guess goes far. A few collinear magnetic orders are tried wherever a moment survives, and the relaxation keeps the starting symmetry unless such an order lowers it. All this is at 0 K, for perfectly ordered crystals, without zero-point energy, spin–orbit coupling, a Hubbard U or long-range dispersion forces. VASP gives the energies, forces and stresses, and our own optimiser moves the atoms and the cell, with the stress corrected for the finite cutoff.", "caveats": ["Spin–orbit coupling, which is left out, may narrow this gap. In our tests on 257 tellurides, pooled over methods from PBE and r²SCAN to hybrids and G₀W₀, it took 0.2 eV off the gap in the median, and up to 0.6."]}, "values": {"volume_Å3_per_atom": 30.12, "density_g_per_cm3": 5.32, "formation_energy_eV_per_atom": -0.611, "band_gap_eV": 1.74, "least_direct_gap_eV": 1.74, "magnetic_order": "none"}, "structure": {"cell": {"a": 6.223}, "sites": [["Zn", "4a", 0, 0, 0], ["Te", "4c", 0.25, 0.25, 0.25]], "relaxed_in": "LAK", "starting_structure": "a measured one from the Crystallography Open Database", "before_relaxation": {"space_group": "F-43m", "cell": {"a": 6.079}, "sites": [["Zn", "4a", 0, 0, 0], ["Te", "4c", 0.25, 0.25, 0.25]]}}, "measured": ["Measured at an unlisted temperature: a = 6.089 Å (Juza et al., Zeitschrift für anorganische und allgemeine Chemie 285, 61, 1956; COD 1540181). The relaxed volume is 6.8% larger.", "The calculation began from the structure of COD 1523214 (Baudour et al., Journal of Physics and Chemistry of Solids, 1989, doi:10.1016/0022-3697(89)90493-9)."], "notes_on_the_results": {"notes": ["Relaxed ZnTe: space group F-43m, 2 atoms in the primitive cell, 30.12 Å³ per atom, 5.32 g/cm³", "Neighbours: Zn has 4 Te at 2.69 Å [ZnTe₄ tetrahedron]. Te has 4 Zn at 2.69 Å.", "Formation energy: −0.611 eV per atom, from hcp Zn (space group P6_3/mmc) and trigonal Te (space group P3_121).", "Magnetism: no moments survive from a start with parallel spins.", "Band gap (LAK): 1.74 eV, direct, at Γ. Spin–orbit coupling, which is left out, may narrow this gap. In our tests on 257 tellurides, pooled over methods from PBE and r²SCAN to hybrids and G₀W₀, it took 0.2 eV off the gap in the median, and up to 0.6."]}, "run_times": {"this_calculation": ["VASP, LAK single point, 2 runs (2 atoms): 28 s (7×7×7 k-mesh) and 29 s (5×5×5 k-mesh, spin-polarised, light settings) on 4 vCPUs (AMD EPYC).", "The learned potential PET-OMat, finite-difference Hessian to precondition DFT's relaxation (2 atoms): 9 s on 4 vCPUs (AMD EPYC).", "VASP, LAK relaxation (2 atoms, 5×5×5 k-mesh, 3 steps): 1.7 min on 4 vCPUs (AMD EPYC).", "VASP, LAK single point with band energies (2 atoms, 5×5×5 k-mesh, bands at 54 k-points): 62 s on 4 vCPUs (AMD EPYC).", "Together these used 15 vCPU-minutes."]}}